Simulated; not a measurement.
{"formula": "Hg3(AsO4)2", "space_group": "P2_1/c", "property": "orbital make-up of the electronic states", "method": {"name": "r²SCAN, with Löwdin's projections of the states", "program": "our DFT code", "known_error": "In our tests on 61 crystals, our DFT code and VASP agreed within 0.05 eV on a centre and 1 point on a share nine times in ten, but another choice of orbitals often changes a share by 10 to 60% of itself, and typically moves a centre by 0.1 eV, or by 0.3 for an early metal's d and 0.7 for a metal's p."}, "notes": ["Our DFT code projects the states on free atoms' orbitals, made orthogonal by Löwdin's method, and our own script averages over energy, so counts and shares are approximate.", "A shell's centre is the mean energy of the middle 80% of its filled states, over all its element's atoms, and its marks are the means around their 10% and 90% points. Its count includes its share of the bonds, so a formally empty shell has one too.", "What a shell has below the lowest energy that is counted, as in the 2s bands of N, O and F, is left out, so its count can be short.", "Energies are from the valence-band top, and states are counted down to −12 eV, or −17 for Hg 5d and As 4s. A shell may have gaps between its marks, so its centre is a mean and needn't be a level. Weight in a distant band can pull a mark far out, and the centre too.", "The shares of the highest filled and the lowest empty state are means over any states that are degenerate with them. Those within 0.3 eV can differ, since a flatter band nearby can outweigh that state.", "These states are calculated without spin–orbit coupling, which would split Hg 5d.", "The remaining notes are on the crystal's structure and ground state.", "The gap in r²SCAN is typically 20 to 30% too narrow, by our tests."], "caution": "Some of these results are doubtful; see the notes after them.", "structure": {"cell": {"a": 10.15, "b": 11.781, "c": 6.548, "beta": 100.24}, "sites": [["Hg", "4e", 0.0475, 0.1208, 0.1667], ["Hg", "4e", 0.2989, 0.109, 0.6823], ["Hg", "4e", 0.337, 0.6657, 0.5856], ["As", "4e", 0.0979, 0.6314, 0.9105], ["As", "4e", 0.3957, 0.097, 0.2068], ["O", "4e", 0.0465, 0.2064, 0.5838], ["O", "4e", 0.0861, 0.5561, 0.6851], ["O", "4e", 0.1319, 0.5526, 0.1237], ["O", "4e", 0.2166, 0.728, 0.873], ["O", "4e", 0.2774, 0.0859, 0.9859], ["O", "4e", 0.2969, 0.1475, 0.3735], ["O", "4e", 0.45, 0.5383, 0.7681], ["O", "4e", 0.4798, 0.6857, 0.3105]], "relaxed_in": "r²SCAN", "starting_structure": "a measured one from the Crystallography Open Database"}, "values": {"filled_shells": {"Hg 5d": {"electrons_per_atom": 9.8, "centre_eV": -4.74, "lower_mark_eV": -6.1, "upper_mark_eV": -2.5}, "As 4s": {"electrons_per_atom": 0.5, "centre_eV": -8.61, "lower_mark_eV": -9.2, "upper_mark_eV": -5.2}, "As 4p": {"electrons_per_atom": 1.2, "centre_eV": -4.67, "lower_mark_eV": -6.7, "upper_mark_eV": -2.3}, "O 2p": {"electrons_per_atom": 5.0, "centre_eV": -2.65, "lower_mark_eV": -6.5, "upper_mark_eV": -0.6}}, "shares_within_0.3_eV_of_the_valence_band_top_percent": {"O 2p": 76, "Hg 5d": 18, "As 4p": 1, "the rest": 6}, "shares_within_0.3_eV_of_the_conduction_band_bottom_percent": {"O 2p": 23, "Hg 5d": 10, "As 4s": 9, "As 4p": 1, "the rest": 58}, "shares_of_the_highest_filled_state_percent": {"O 2p": 76, "Hg 5d": 19, "the rest": 5}, "shares_of_the_lowest_empty_state_percent": {"O 2p": 22, "Hg 5d": 11, "As 4s": 9, "the rest": 57}}, "ground_state": {"method": "r²SCAN", "program": "our DFT code", "energy_above_hull_meV_per_atom": 0, "magnetic_order": "none"}, "notes_on_the_results": {"notes": ["The rest of the states lies in shells that aren't named, such as most elements' outer s, or in no orbital, as between the atoms. At the conduction-band bottom it is so large that the named shells are a poor description. Most metals' empty p shells aren't projected on, so their neighbours' counts and shares take in part of that weight."]}, "run_times": {"this_property": ["Our DFT code, r²SCAN single point with density of states (52 atoms, 36 k-points, 270-point k-mesh for the density of states): 7.6 min on 16 vCPUs (Intel Xeon)."]}}